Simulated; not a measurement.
{"formula": "MnSc2SnO6", "space_group": "R3", "property": "surface energy and band edges", "of": {"face": "(0 0 0 1)", "terminations": ["Sc, with 3 O at 0.91 Å and Sn at 1.81 Å beneath it as cut", "Mn, with 3 O at 0.79 Å beneath it as cut"]}, "method": {"name": "r²SCAN+U (U = 1.7 eV on Mn) on a slab", "program": "dft"}, "notes": ["The cut breaks 12.1 Mn–O (2.34 Å) and 12.1 Sc–O (2.20 Å) bonds per nm², for the two new faces together.", "The slab's two sides differ, so its energy and stress are their means, and any pair of numbers is in the order of the terminations.", "With a U, the d or f electrons at a face may have several states, and no other was sought.", "The slab is bare and stoichiometric. A learned potential (PET-OMat) chose its cut.", "The values leave out spin–orbit coupling.", "The remaining notes are on the crystal's structure and ground state.", "In our tests on oxides of divalent Mn or Ni, the gap in r²SCAN with a U was mostly too narrow, by up to 1.8 eV.", "r²SCAN+U can choose the wrong magnetic order, or give one to a crystal that really has none."], "caution": "Some of these results are doubtful; see the notes after them.", "structure": {"cell": {"a": 5.352, "c": 14.373}, "sites": [["Mn", "3a", 0, 0, 0], ["Sc", "3a", 0, 0, 0.2164], ["Sc", "3a", 0, 0, 0.7188], ["Sn", "3a", 0, 0, 0.5111], ["O", "9b", 0.0044, 0.3122, 0.1152], ["O", "9b", 0.0486, 0.6811, 0.2781]], "relaxed_in": "r²SCAN+U (U = 1.7 eV on Mn)", "starting_structure": "a calculated one from the Alexandria database", "slab": {"atoms": 100, "thickness_A": 24.0, "surface_cell": {"a": 5.35, "b": 9.27, "gamma": 90.0}}}, "values": {"mean_surface_energy_J_per_m2": null, "ionisation_energy_eV": null, "electron_affinity_eV": null}, "ground_state": {"method": "r²SCAN+U", "program": "dft", "energy_above_hull_meV_per_atom": 35, "magnetic_order": "antiferromagnetic"}, "notes_on_the_results": {"notes": ["As cut, the slab has an electric field inside, from a polar cut or from charge that passes between its sides, and it wasn't relaxed. Another termination of this face needn't have one. Such a field tilts a slab's levels, and makes its energy depend on its thickness. So its figures are unreliable, and none is given as a value."], "on_the_method": {"known_error": "None applies, since it gives no value."}}, "run_times": {"this_property": ["The learned potential PET-OMat, first guess at the structure, which DFT may not use (20 atoms): 15 s on 4 vCPUs (AMD EPYC).", "The learned potential PET-OMat, screening and relaxations of candidate slabs, 5 runs: from 59 s (at most 96 atoms, 1 face) to 5.3 min (at most 200 atoms, 6 faces) on 16 vCPUs, summing to 13 min.", "r²SCAN+U single point, 19 runs (spin-polarised): from 16 s (20 atoms, 60 k-points) to 26 min (100 atoms, 60 k-points, cell with vacuum) on 16 vCPUs, summing to 71 min.", "r²SCAN+U single point (100 atoms, 66 k-points, spin-polarised, cell with vacuum): 7.8 min on 32 vCPUs (AMD EPYC).", "r²SCAN+U relaxation in a fixed cell, 4 runs (9 k-points, spin-polarised, cell with vacuum): from 41 s (40 atoms, 5 steps) to 76 s (60 atoms, 6 steps) on 16 vCPUs, summing to 3.7 min.", "r²SCAN+U single point with band energies, 3 runs (spin-polarised): from 9 s (20 atoms, 36 k-points, bands at 1 k-point) to 2.7 min (60 atoms, 16 k-points, bands at 38 k-points, cell with vacuum) on 16 vCPUs (AMD EPYC), summing to 5.3 min.", "HSE06 single point with band energies (20 atoms, 36 k-points, bands at 2 k-points, spin-polarised): 71 s on 16 vCPUs (AMD EPYC).", "HSE06 single point, 2 runs (40 atoms, spin-polarised, cell with vacuum): 1.8 min (9 k-points) and 2.4 min (6 k-points) on 16 vCPUs (AMD EPYC).", "Together these used 30 vCPU-hours.", "These runs were for 5 cuts of its faces together."]}}